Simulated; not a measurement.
{"formula": "Rb2NaAl6F21", "space_group": "C2", "property": "point defect", "of": {"defect": "Ba on Rb's site"}, "method": {"name": "HSE06 supercell at one k-point, with the atoms held where r²SCAN left them after a search in PBEsol, and corrected for its size", "program": "VASP 6.6.1, with our DFT code for the band gap and the permittivities, and pydefect 0.10.1 for the correction"}, "notes": ["Only the nearest neighbours are listed, so longer bonds may be left out.", "The remaining notes are on the crystal's structure and ground state.", "The gap of a halide in r²SCAN is typically 25 to 35% too narrow, by our tests."], "caution": "Some of these results are doubtful; see the notes after them.", "structure": {"cell": {"a": 12.044, "b": 6.975, "c": 10.149, "beta": 113.2}, "sites": [["Rb", "4c", 0.1368, 0, 0.9067], ["Na", "2a", 0, 0.4787, 0], ["Al", "4c", 0.0635, 0.4651, 0.6909], ["Al", "4c", 0.1867, 0.2154, 0.31], ["Al", "4c", 0.1867, 0.716, 0.307], ["F", "2b", 0, 0.5127, 0.5], ["F", "4c", 0.0347, 0.6489, 0.2861], ["F", "4c", 0.0526, 0.2839, 0.3397], ["F", "4c", 0.1075, 0.2239, 0.1252], ["F", "4c", 0.1231, 0.4222, 0.8757], ["F", "4c", 0.1402, 0.717, 0.12], ["F", "4c", 0.1454, 0.9647, 0.3118], ["F", "4c", 0.1603, 0.2833, 0.6641], ["F", "4c", 0.1754, 0.6495, 0.712], ["F", "4c", 0.2308, 0.4656, 0.3133], ["F", "4c", 0.2305, 0.7045, 0.4989]], "relaxed_in": "r²SCAN", "starting_structure": "a measured one from the Crystallography Open Database"}, "values": {"host_band_gap_eV": 9.56, "stable_charges": [1, 0], "further_charges_may_be_stable": true, "transition_levels": [{"charges": "+1/0", "above_valence_band_eV": null, "below_conduction_band_eV": null}]}, "ground_state": {"method": "r²SCAN", "program": "our DFT code", "energy_above_hull_meV_per_atom": 1, "magnetic_order": "none"}, "notes_on_the_results": {"notes": ["By its imaginary polar vibration the perfect crystal would distort at 0 K, and these numbers are for the undistorted form.", "Charges from +1 to −1 were calculated, in a supercell of 90 atoms whose images lie 10.1 Å apart. There, at one mean-value k-point, away from Γ, VASP relaxed ten defect structures with PBEsol, and then, with r²SCAN, the best at each charge that the defect held. A relaxation stops, often at its first step in the second functional, once it is predicted to gain under 4 meV more in the first or 8 meV in the second, and that gain is counted. One that runs out of steps may have up to 50 meV left. The size correction (after Kumagai and Oba) uses a static permittivity taken as 4.8 to 11.6 by axis. In our DFT code's perturbation theory with r²SCAN a polar vibration is imaginary, at 26i cm⁻¹, so the crystal has no static permittivity of its own, and that vibration is taken as real and very soft.", "VASP then ran HSE06 on two of the defect's structures and on the perfect cell, with the atoms held. Those are the states that were stable in r²SCAN or might become so, and the hybrid hasn't tested any other charge. The valence-band top is the perfect cell's highest level, moved by r²SCAN's step from its k-point to the true top, and the gap of 9.6 eV is HSE06's by our DFT code.", "As the Fermi level rises through the gap, the defect's charge goes from +1 to 0. (+1/0) isn't settled: at a charge of 0, the study in r²SCAN, with self-interaction taken out, traps its electron, and the hybrid binds it less than that study does, and by under 0.6 eV if at all, on a structure from that study. It isn't known whether the defect can turn negative.", "Counting from the valence-band top, the study from r²SCAN's energies, in the same gap, has (+1/0) at 8.31 eV. That study's energy at a charge of 0 isn't plain r²SCAN's, whose self-interaction tends to spread a carrier. The trapped electron's energy is taken from its orbital, as calculated in the same structure without that carrier.", "At a charge of +1, it has 12 F at 2.65 to 3.42 Å, where Rb had 12 F at 2.85 to 3.30 Å.", "With self-interaction taken out, the study in r²SCAN traps an electron 1.25 eV from the conduction-band bottom, at a charge of 0. Methods can differ by half an eV or more on such a carrier, even on one structure.", "At a charge of −1 the extra electrons spread widely from each of the search's usual starting structures that settled in PBEsol, whose conduction band lies too low. So four distorted starting structures were relaxed again at a k-point where that band lies 0.80 eV higher. None gave a settled structure with those electrons localised in the gap. A DX centre isn't ruled out.", "These further numbers aren't settled. A state at a charge of 0 isn't counted, since a carrier is bound less than in r²SCAN with its self-interaction taken out. If it is counted, then by HSE06's own states, at +1 and 0, (+1/0) lies 0.27 eV below the conduction-band bottom.", "No starting structure put a second electron into the first one's distortion, so a state with two may lie lower than any here, which would deepen its level or add one.", "HSE06 often makes so wide a gap too narrow, by a few tenths of an eV or, in the widest, by over 2 eV, so levels may lie further from one edge or both than is given, and one just inside the true gap may be missed."], "on_the_method": {"known_error": "Twenty donors' levels were 0.13 eV from measured ones on average, but the eight deeper than 0.1 eV were 0.3 off and the worst 1.2."}}, "run_times": {"this_property": ["Our DFT code, r²SCAN single point (30 atoms, 24 k-points): 17 s on 4 vCPUs (Intel Xeon).", "Our DFT code, HSE06 single point with band energies (30 atoms, 15 k-points, bands at 1 k-point): 96 s on 16 vCPUs (AMD EPYC).", "Our DFT code, r²SCAN single point with band energies (30 atoms, 63 k-points, bands at 4 k-points): 12 s on 16 vCPUs (AMD EPYC).", "Our DFT code, r²SCAN DFPT Γ-point phonons, permittivity and Born charges with their ground state (30 atoms, 24 k-points, further k-points of its own for the field's response): 72 s on 16 vCPUs (AMD EPYC).", "pydefect, finite-size charge corrections, 18 runs: 2 to 6 s each on 4 vCPUs, summing to 45 s.", "Its runs, timed or not, include those on the perfect crystal, and the semilocal search for the defect's structures."]}}